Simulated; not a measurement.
{"formula": "La4CoO8", "space_group": "C2/c", "property": "electric field gradients and quadrupole couplings", "method": {"name": "r²SCAN+U (U = 2.3 eV on Co)", "program": "dft", "known_error": "In our tests on 74 crystals, none a known magnet or with a U, 83 quadrupole couplings lay typically 10% from the measured ones, but small ones can be far off, and in four salts with nearly degenerate d orbitals Fe's Mössbauer splittings were mostly 1.6 to 3 times too large."}, "notes": ["The gradients are for atoms at rest. Vzz is the tensor's principal value of largest size. A coupling is the size of eQVzz/h, for the isotope's tabulated quadrupole moment Q (Stone, IAEA, INDC(NDS)-0833, 2021). A site's number counts its element's sites in the structure's order.", "The gradients are those of the magnetic state, whose order, uneven filling of the orbitals or slight distortion can give a site a gradient or an asymmetry that the structure's symmetry forbids. Where it makes a site's atoms differ, the largest is given. An NQR line leaves out the hyperfine field of that order, which would split it.", "The remaining notes are on the crystal's structure and ground state.", "In our tests on oxides, the gap in r²SCAN with a U missed measured ones by 0.5 eV on average, and was about as often too wide as too narrow.", "r²SCAN+U can choose the wrong magnetic order, or give one to a crystal that really has none."], "caution": "The crystal's structure or ground state is in some doubt; see the notes after the results.", "values": {"sites": {"La1": {"Vzz_1e21_V_per_m2": -17.1, "asymmetry": 0.15, "isotope": "139La", "quadrupole_coupling_size_MHz": 85.0, "highest_NQR_line_MHz": 18.2}, "La2": {"Vzz_1e21_V_per_m2": -9.17, "asymmetry": 0.63, "isotope": "139La", "quadrupole_coupling_size_MHz": 45.7, "highest_NQR_line_MHz": 9.39}, "Co": {"Vzz_1e21_V_per_m2": -5.52, "asymmetry": 0.01, "Vzz_axis": "towards a neighbouring O", "isotope": "59Co", "quadrupole_coupling_size_MHz": 56.0, "highest_NQR_line_MHz": 12.0}, "O1": {"Vzz_1e21_V_per_m2": 6.83, "asymmetry": 0.31, "isotope": "17O", "quadrupole_coupling_size_MHz": 4.23, "highest_NQR_line_MHz": 1.24}, "O2": {"Vzz_1e21_V_per_m2": 7.06, "asymmetry": 0.31, "isotope": "17O", "quadrupole_coupling_size_MHz": 4.37, "highest_NQR_line_MHz": 1.29}, "O3": {"Vzz_1e21_V_per_m2": 7.59, "asymmetry": 0.16, "isotope": "17O", "quadrupole_coupling_size_MHz": 4.7, "highest_NQR_line_MHz": 1.4}, "O4": {"Vzz_1e21_V_per_m2": -3.58, "asymmetry": 0.14, "isotope": "17O", "quadrupole_coupling_size_MHz": 2.22, "highest_NQR_line_MHz": 0.662}, "O5": {"Vzz_1e21_V_per_m2": 6.97, "asymmetry": 0.31, "isotope": "17O", "quadrupole_coupling_size_MHz": 4.31, "highest_NQR_line_MHz": 1.27}}}, "structure": {"cell": {"a": 7.537, "b": 7.539, "c": 13.313, "beta": 106.32}, "sites": [["La", "8f", 0.1869, 0.1243, 0.1159], ["La", "8f", 0.1939, 0.3868, 0.617], ["Co", "4e", 0, 0.3729, 0.25], ["O", "4e", 0, 0.1311, 0.25], ["O", "4e", 0, 0.6143, 0.25], ["O", "8f", 0.0727, 0.3713, 0.4094], ["O", "8f", 0.1209, 0.102, 0.9386], ["O", "8f", 0.2437, 0.3719, 0.2541]], "relaxed_in": "r²SCAN+U (U = 2.3 eV on Co)", "starting_structure": "a calculated one from the Alexandria database"}, "ground_state": {"method": "r²SCAN+U", "program": "dft", "energy_above_hull_meV_per_atom": 63, "magnetic_order": "ferromagnetic", "kind_of_order_is_decided_in_this_method": false}, "notes_on_the_results": {"notes": ["By Löwdin's projections, Co's d orbitals hold 7.14 electrons, and dxy + dx²−y² − (dxz + dyz)/2 − dz² is −0.52, with z along the axis of Vzz. These counts move charge from anions to cations, so they compare only between sites with like neighbours, and to about 0.03 electron. A positive imbalance makes Vzz more positive, but uneven p orbitals, which aren't counted, often outweigh it.", "The remaining notes are on the crystal's structure and ground state.", "The crystal's relaxation began in space group I4_1/amd with 26 atoms in the primitive cell, and didn't keep that symmetry.", "The magnetic order is undecided, since the lowest states are too close to rank with confidence.", "The gap depends on the order: in r²SCAN+U and on the same k-points, another state, with opposed spins and no net moment, has a gap that is 0.14 eV wider.", "The electrons with a U may settle in several states, and this is the lowest that a search found in this cell."]}, "run_times": {"this_property": ["r²SCAN+U single point with electric field gradients (52 atoms, 60 k-points, spin-polarised): 2.5 min on 16 vCPUs (AMD EPYC).", "r²SCAN+U single point (52 atoms, 60 k-points, spin-polarised): 2.6 min on 16 vCPUs (AMD EPYC).", "Together these used 82 vCPU-minutes."]}}